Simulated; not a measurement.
{"formula": "K2SiF6", "space_group": "Fm-3m", "property": "Seebeck coefficient against doping and temperature", "of": {"carriers": "holes"}, "method": {"name": "Boltzmann equation at a constant relaxation time, on HSE06's bands with spin–orbit coupling, as our own script fitted them to its levels and r²SCAN's", "program": "The DFT code and BoltzTraP2 26.3.1", "known_error": "In our only tests with gaps over 1 eV in r²SCAN, on three oxides and TiCoSb, whose gaps reach 2.2 eV, it fell short of all 14 measured coefficients, typically by a third."}, "notes": ["BoltzTraP2 interpolated the bands from 37 k-points that symmetry leaves distinct, and misses further points near the edges by about 1 meV.", "Each mass is that of one parabolic band with as many holes and the same conductivity or Seebeck coefficient.", "While one sign of carrier conducts, the coefficient depends on how the relaxation time changes with energy, and not on its length. The second set of values has scattering in proportion to the density of states, which in doped crystals missed measurements by more, nearly always falling short, and sometimes had the wrong sign.", "Doping only moves the Fermi level in the static crystal's bands, which is crude at 10²¹ per cm³. Phonon drag and polarons are left out, and whether the crystal can be so doped or so heated isn't calculated.", "The remaining notes are on the crystal's structure and ground state.", "The gap of a halide in r²SCAN is typically 25 to 35% too narrow, by our tests."], "caution": "Some of these results are doubtful; see the notes after them.", "values": {"net_doping_per_cm3": [1e+18, 1e+19, 1e+20, 1e+21], "seebeck_coefficient_microvolt_per_K": {"300 K": [851, 652, 454, 256], "600 K": [894, 696, 497, 298], "900 K": [910, 712, 514, 314]}, "seebeck_coefficient_with_scattering_by_density_of_states_microvolt_per_K": {"300 K": [808, 610, 412, 220], "600 K": [875, 676, 478, 280], "900 K": [901, 702, 504, 305]}, "conductivity_over_relaxation_time_1e18_per_ohm_m_s": {"300 K": [0.0029, 0.029, 0.29, 2.8], "600 K": [0.0019, 0.018, 0.18, 1.8], "900 K": [0.0013, 0.013, 0.13, 1.3]}, "fermi_level_below_the_valence_band_top_eV": {"300 K": [-0.2, -0.14, -0.08, -0.02], "600 K": [-0.45, -0.33, -0.21, -0.09], "900 K": [-0.72, -0.54, -0.36, -0.18]}, "conductivity_mass_in_electron_masses": {"300 K": [9.8, 9.8, 9.8, 10], "600 K": [15, 15, 15, 16], "900 K": [21, 21, 21, 22]}, "seebeck_mass_in_electron_masses": {"300 K": [16, 16, 16, 15], "600 K": [11, 11, 11, 11], "900 K": [8.4, 8.4, 8.4, 8.2]}, "highest_power_factor_over_relaxation_time_1e10_W_per_m_K2_s": {"300 K": 18, "600 K": 16, "900 K": 13}, "doping_at_that_power_factor_per_cm3": {"300 K": 1e+21, "600 K": 1e+21, "900 K": 1e+21}, "seebeck_coefficient_at_that_power_factor_microvolt_per_K": {"300 K": 256, "600 K": 298, "900 K": 314}, "gap_of_these_bands_eV": 9.9}, "structure": {"cell": {"a": 8.041}, "sites": [["K", "8c", 0.25, 0.25, 0.25], ["Si", "4a", 0, 0, 0], ["F", "24e", 0.2109, 0, 0]], "relaxed_in": "r²SCAN", "starting_structure": "a measured one from the Crystallography Open Database"}, "ground_state": {"method": "r²SCAN", "program": "dft", "energy_above_hull_meV_per_atom": 0, "magnetic_order": "none"}, "notes_on_the_results": {"notes": ["The holes are so heavy that they may hop rather than move in bands, which the calculation assumes.", "The bands are r²SCAN's, corrected by a fit to HSE06's own levels at 42 k-points. Near the edges the fit misses a point that is left out of it by about 1 meV, on average.", "The bands have a gap of 9.90 eV, against a gap of 8.58 eV in r²SCAN with spin–orbit coupling.", "Within 0.3 eV of their top, the valence bands have maxima at Γ (one valley, shared by 2 bands) and at Γ (one valley, 0.04 eV lower).", "The highest power factor is sought among the dopings of 10¹⁷ to 10²¹ per cm³ that give the coefficient the carriers' own sign, and leave the Fermi level within 0.5 eV of the gap. At 300, 600 and 900 K it is still rising at one of those limits."]}, "run_times": {"this_property": ["r²SCAN+SOC single point with band energies, 3 runs (9 atoms, 4×4×4 k-mesh): from 7 s (bands at 7 k-points) to 9 s (bands at 20 k-points) on 4 vCPUs (AMD EPYC), summing to 23 s.", "r²SCAN+SOC single point with band energies (9 atoms, 4×4×4 k-mesh, bands at 38 k-points): 6 s on 16 vCPUs (AMD EPYC).", "Gaussian-process model of a hybrid's correction to the bands, 3 runs: 1 to 2 s each on 4 vCPUs (AMD EPYC), summing to 4 s.", "HSE06+SOC single point with band energies, 2 runs (9 atoms, 4×4×4 k-mesh, light settings): 35 s (bands at 15 k-points) and 57 s (bands at 19 k-points) on 16 vCPUs (AMD EPYC).", "BoltzTraP2, band interpolation and Boltzmann transport (9 atoms, 10 bands, 37 irreducible k-points): 8 s on 4 vCPUs (AMD EPYC).", "BoltzTraP2, band interpolation and search for valleys (9 atoms, 10 bands, 37 irreducible k-points): 2 s on 4 vCPUs (AMD EPYC).", "Together these used 29 vCPU-minutes."]}}